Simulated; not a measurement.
{"material": "amorphous Zr₆₀B₂₅N₁₅", "family": "amorphous metals", "design": {"base": "Zr", "second": "N", "second_percent": 15, "third": "B", "third_percent": 25, "fourth": null, "fourth_percent": 0}, "nominal_atomic_percent": {"B": 25.0, "N": 15.0, "Zr": 60.0}, "method": "The learned potential PET-MAD-S 1.6 cooled 6 melts of about 100 atoms (starting temperature 3800 to 4200 K) at 100 to 120 K/ps, with its pressure corrected to DFT's, to 45% of their starting temperature, and then to 300 K in a few ps. r²SCAN then relaxed each glass's atoms and volume at 0 K. Where there is nitrogen, springs keep its atoms from pairing while a cell is hot, so a real melt might lose that nitrogen as gas. So fast a quench leaves more disorder than a real glass has, and the composition may really crystallise or unmix. VASP then calculated the cells in r²SCAN at one k-point, without spin. A cell counts as relaxed if no force is over 0.15 eV/Å. A learned potential proposes how the ions follow a strain, and directions in which it slides are pinned. That can leave one cell's modulus a fifth too high. The moduli are Voigt's averages, an upper bound. Neighbours are counted within the mean of their solid-angle shells (but within 0.4 Å of the sum of their covalent radii for a pair with N, or of B or P with B, Si, P or Ge), and their means are over the atoms. The mean bond length averages each kind of bond's median. In the list of neighbours alone, the pairs of Zr with any metal are instead counted up to the first minimum in each pair's radial distribution function, pooled over our metallic glasses: 4.18 Å for Zr–Zr. Those minima are broad, and cutoffs that were 0.1 Å shorter would lower the count around Zr by 2%. The longest of those pairs needn't touch. Of the pairs that lie beyond the solid-angle shells, 25% are of two metal atoms that are bonded to the same N atom, and so are second neighbours, as in a nitride. The solid-angle shells leave out a large atom's furthest neighbours, so the mean coordination number is under this list's average of 12.3, and the mean bond length is shorter than it would be over this list's pairs. Counts up to those minima weren't in the check against measurements. The formation energy is from the elements' crystals and molecules, whose runs had their own cutoff and k-meshes, with no correction.", "check_against_measurements": {"summary": "Against measurements on amorphous metals, this method's mean error, and its root-mean-square error in a change, were: density 3% high and 9% (31 cases); Young's modulus 9% low and 17% (58 cases, and 2 with no value). Over amorphous materials of all sorts, they were 1% high and 2% for 50 bond lengths, and 1% high and 13% for 53 coordination numbers. No formation energy or thermal conductivity was compared. Magnetisations were compared almost only for alloys rich in Fe, Co and Ni. The spins start parallel, so a dilute alloy can keep a moment here and really be no ferromagnet, as Co₄₅Y₅₅ did, with 0.12 T.", "properties": {"density": {"bar": "missed, with an error in a change of 9%, against a bar of 5.5% and 80% for predicting no change", "least_change_taken_as_resolved": "10%"}, "Young's modulus": {"bar": "missed, with an error in a change of 17% (20% among films), against a bar of 11% and 81% for predicting no change", "least_change_taken_as_resolved": "22%"}}}, "density_g_per_cm3": {"mean": 6.178, "standard_error": 0.013, "cells": 6}, "youngs_modulus_gpa": null, "mean_coordination": {"mean": 10.673, "standard_error": 0.056, "cells": 6}, "mean_bond_length_angstrom": {"mean": 2.817, "standard_error": 0.004, "cells": 6}, "formation_energy_ev_per_atom": {"mean": -0.703, "standard_error": 0.004, "cells": 6}, "reuss_lower_bound_on_youngs_modulus_gpa": null, "neighbours": {"B": {"B": {"number": 1.093, "median_distance_angstrom": 1.752}, "Zr": {"number": 6.86, "median_distance_angstrom": 2.548}}, "N": {"Zr": {"number": 5.733, "median_distance_angstrom": 2.274}}, "Zr": {"B": {"number": 2.858, "median_distance_angstrom": 2.548}, "N": {"number": 1.433, "median_distance_angstrom": 2.274}, "Zr": {"number": 11.478, "median_distance_angstrom": 3.303}}}, "notes_on_the_results": {"why_null": "Values of youngs_modulus_gpa and reuss_lower_bound_on_youngs_modulus_gpa that aren't known to be sound are left out."}, "run_times": ["melt and quench on the learned potential PET-MAD-S 1.6 (with VASP's single points, to correct its pressure), 6 runs (100 atoms): 7,061 to 8,751 s each on 4 vCPUs (AMD EPYC).", "r²SCAN relaxation in VASP, 6 runs (100 atoms): 1,647 to 3,100 s each on 16 vCPUs (AMD EPYC).", "r²SCAN elastic constants in VASP, 6 runs (100 atoms): 3,577 to 5,227 s each on 16 vCPUs (AMD EPYC)."]}